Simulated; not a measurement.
{"formula": "Fe2IrSi", "space_group": "Immm", "property": "relaxed structure and formation energy", "method": {"name": "r²SCAN", "program": "dft", "known_error": "On magnetic metals in our tests, it missed measured formation enthalpies by 0.08 eV per atom and volumes by 2% on average. Its competing phases and elements may have used any of our builds. Put on one zero, their energies agreed within 0.13 meV per atom in nine of ten, but about one magnetic run in fifty ended in another state."}, "notes": ["A learned potential took the relaxation's first steps, and DFT finished it. No distortion of lower symmetry was looked for, except any that an order of spins or orbitals brings, so the crystal may be unstable against one.", "The values with spin–orbit coupling rest on a further run, with no atom moved and the spins started along c. All the others leave it out.", "The hull is built from a list of measured and predicted phases of these elements, in the same method. Most of those were relaxed by a learned potential and then loosely by DFT, which in a few left the potential's cell as it was.", "In our tests the cohesive energies of 22 transition metals missed by 0.4 eV per atom on average, and a compound carries its elements' errors in proportion.", "The states at the Fermi level are averaged over about 0.1 eV.", "The formation energy is relative to ferromagnetic bcc Fe, fcc Ir and diamond Si.", "r²SCAN puts the magnetic metals Cr, Fe and Co too low in energy beside many of their compounds, so one that has been made can seem unstable, most of all where that element is among its competing phases. In our tests, the formation energies of CoSb, Co₂P, Zr₂Co, HfCo₂, FeGe, FeSi and Cr₃Si lay about 0.1 to 0.2 eV per atom above measured ones, but those of Pt's alloys with Cr or Fe (CrPt₃, FePt, FePt₃ and Fe₃Pt) lay about as far below.", "r²SCAN can give a metal moments that are too large, or that the real one lacks, and can choose the wrong order."], "values": {"formation_energy_eV_per_atom": -0.305, "energy_above_hull_meV_per_atom": 94, "cohesive_energy_eV_per_atom": 5.59, "band_gap_eV": 0.0, "states_at_fermi_level_per_eV_per_atom": 0.41, "unenhanced_sommerfeld_coefficient_mJ_per_K2_per_mol_of_atoms": 0.97, "density_g_per_cm3": 11.16, "volume_Å3_per_atom": 12.35, "magnetic_order": "ferromagnetic", "kind_of_order_is_decided_in_this_method": true, "net_moment_μB_per_formula_unit": 5.52, "formation_energy_with_spin_orbit_eV_per_atom": -0.296, "band_gap_with_spin_orbit_eV": 0.0, "states_at_fermi_level_with_spin_orbit_per_eV_per_atom": 0.44, "dimensions_of_bonding": 3, "is_polar": false, "nearest_neighbours_Å": {"Fe–Fe": 2.48, "Ir–Si": 2.48}, "neighbours": {"Fe": "6 Fe (4 at 2.48 and 2 at 2.83 Å), 2 Si at 2.50 Å and 4 Ir (2 at 2.64 and 2 at 2.90 Å)", "Ir": "4 Si at 2.48 Å, 8 Fe (4 at 2.64 and 4 at 2.90 Å) and 2 Ir at 2.83 Å", "Si": "4 Ir at 2.48 Å, 4 Fe at 2.50 Å and 2 Si at 2.83 Å"}, "lowest_mixture_of_other_formulas": [{"formula": "IrSi", "space_group": "Pnma", "share_of_atoms": 0.419, "formation_energy_eV_per_atom": -0.731, "structure_is_from": "the Materials Project"}, {"formula": "Fe8Si", "space_group": "C2/m", "share_of_atoms": 0.365, "formation_energy_eV_per_atom": -0.115, "structure_is_from": "our own calculations"}, {"formula": "Fe13Ir3", "space_group": "P4/mmm", "share_of_atoms": 0.216, "formation_energy_eV_per_atom": -0.133, "structure_is_by_analogy": true}], "energy_above_that_mixture_meV_per_atom": 72}, "structure": {"cell": {"a": 2.833, "b": 4.064, "c": 8.579}, "sites": [["Fe", "4i", 0, 0, 0.2595], ["Ir", "2b", 0, 0.5, 0.5], ["Si", "2d", 0.5, 0, 0.5]], "relaxed_in": "r²SCAN", "before_relaxation": {"source": "a calculated one from the Alexandria database", "space_group": "Immm", "cell": {"a": 2.824, "b": 4.119, "c": 8.486}, "sites": [["Fe", "4i", 0, 0, 0.2644], ["Ir", "2b", 0, 0.5, 0.5], ["Si", "2d", 0.5, 0, 0.5]]}}, "notes_on_the_results": {"notes": ["The crystal lies 94 meV per atom above another structure of this formula, one from our own calculations in space group P4/nmm. That structure has a formation energy of −0.399 eV per atom and 12.1 Å³ per atom, and is listed with 8 atoms in its primitive cell. On its own mesh of k-points, that structure's gap is zero in r²SCAN."]}, "run_times": {"relaxation_and_ground_state": ["The learned potential PET-OMat, first guess at the structure, which DFT may not use (4 atoms): 12 s on 4 vCPUs (AMD EPYC).", "r²SCAN single point, 13 runs: from 8 s (4 atoms, 576 k-points, light settings) to 46 s (16 atoms, 144 k-points, spin-polarised, light settings) on 4 vCPUs (Intel Xeon), summing to 4.2 min.", "r²SCAN single point, 4 runs (spin-polarised): from 13 s (8 atoms, 864 k-points) to 95 s (16 atoms, 1,080 k-points) on 16 vCPUs (Intel Xeon), summing to 3.1 min.", "r²SCAN relaxation, 9 runs (spin-polarised): from 12 s (4 atoms, 960 k-points, 7 steps) to 1.7 min (16 atoms, 1,080 k-points, 5 steps) on 16 vCPUs (Intel Xeon), summing to 5.3 min.", "r²SCAN relaxation (4 atoms, 960 k-points, 8 steps): 13 s on 4 vCPUs (Intel Xeon).", "r²SCAN single point with band energies (4 atoms, 4,320 k-points, bands at 645 k-points, spin-polarised): 15 s on 16 vCPUs (Intel Xeon).", "r²SCAN single point with density of states (4 atoms, 3,087 k-points, spin-polarised): 27 s on 16 vCPUs (Intel Xeon).", "r²SCAN+SOC single point with density of states (4 atoms, 3,087 k-points): 25 s on 16 vCPUs (Intel Xeon).", "Together these used 2.9 vCPU-hours."]}}